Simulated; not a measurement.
{"material": "C2/m CuAl(001) on Pm-3m YMg(100)", "family": "joints between two conductors", "design": {"substrate": "YMg", "film": "CuAl", "fit": 1}, "method": "One abrupt interface between two stoichiometric slabs in vacuum, at 0 K, with the film strained to the substrate. Indices are on the axes of each space group's standard setting. Each crystal was relaxed beforehand in r²SCAN+rVV10 in VASP. The learned potential PET-MAD ranked its faces and endings, and with D3 chose the arrangement, and but for magnetic metals and some other magnets set the film's thinning and inner displacements and each slab's far face, which DFT holds as they are. r²SCAN+rVV10 in our DFT code (PAW, 480 eV, dipole correction) relaxed up to 6 Å on each side of the interface, and the same atoms of each slab alone, for up to three pairs of endings. The values are those of the pair with the highest work of separation less the cost of its two cuts, which is the potential's less what the bare slabs gain in DFT.", "check_against_measurements": {"summary": "The works were compared with published values for 30 pairs. The 6 pairs of solid elements, whose values rest on estimated surface energies, were 0.27 J/m² off (root mean square), but the 24 of a metal on a carbide, nitride or boride, mostly measured as liquid drops and then raised by 28% (the median by which the solid metals' calculated surface energies exceed their liquids' measured surface tensions), were 1.3 J/m² too high on average, and their differences hardly beat predicting none (1.15 against 1.26 J/m²). The work functions of 41 faces, nearly all of elements, were 0.31 eV off, and 0.11 eV too low on average. Works between other compounds, and the distance, are unchecked. About a fifth of the library was added after this comparison: most of its magnets, ordered alloys and semimetals, every crystal of over 24 atoms, and those with Pr, Nd or a noble gas.", "properties": {"work of separation": {"bar": "missed, with an error in a change of 1.18 J/m², against a bar of 0.45 and 1.44 for predicting no change", "least_change_taken_as_resolved": "1.45 J/m²"}, "contact potential": {"bar": "missed, with an error in a change of 0.41 eV, against a bar of 0.30 and 0.82 for predicting no change", "least_change_taken_as_resolved": "0.45 eV"}}}, "warnings": ["Nothing tests how far the two crystals would react in time, or whether this interface could be grown. Other faces, endings or oxygen contents can give very different values."], "substrate": {"formula": "YMg", "space_group": "Pm-3m", "lattice_lengths_A": [3.802, 3.802, 3.802], "face": "(100)", "cells_in_the_ending": 1, "outer_planes_before_relaxing": "Y, Mg at 1.9 Å", "on_the_relaxed_bare_face": "each element's outermost atom lies at a depth of 0.0 Å for Y and 1.8 Å for Mg", "bare_work_function_eV": 3.03}, "film": {"formula": "CuAl", "space_group": "C2/m", "lattice_lengths_A": [11.932, 4.062, 6.834], "face": "(001)", "cells_in_the_ending": 1, "outer_planes_before_relaxing": "Cu₂, Al₂ at 1.4 Å, Al at 1.7 Å, Cu₂ at 3.0 Å", "on_the_relaxed_bare_face": "each element's outermost atom lies at a depth of 0.0 Å for Cu and 1.1 Å for Al", "note": "The lattice lengths are the unstrained crystal's, and the bare levels the strained film's.", "bare_work_function_eV": 4.45}, "fit": "3 cells of CuAl(001) on 5 of YMg(100), with [130] along [012], in 72.3 Å² and 130 atoms; the film is strained by +0.8% and −1.3% in the plane and +0.2% along its normal", "values": {"work_of_separation_J_per_m2": 3.05, "shortest_distance_across_A": 2.65, "contact_potential_eV": 1.42}, "standard_errors": {}, "definitions": {"work_of_separation_J_per_m2": "The energy to part the interface into two relaxed slabs, with the film still strained.", "shortest_distance_across_A": "The shortest distance between an atom of the substrate and one of the film.", "contact_potential_eV": "The film's work function less the substrate's, on the bare faces that join."}, "search": ["the learned potential PET-MAD, with D3's dispersion, relaxed 96 placings of 6 pairs of endings, and has a work of separation of 3.30 J/m² for this one", "YMg ends, before relaxing and in one cell of its face, in Y, Mg at 1.9 Å", "CuAl ends, before relaxing and in one cell of its face, in Cu₂, Al₂ at 1.4 Å, Al at 1.7 Å, Cu₂ at 3.0 Å"], "other_endings": ["in the same DFT with CuAl ending in Cu₂, CuAl₂ at 1.3 Å, Cu₂ at 2.7 Å, which ranks 0.30 J/m² behind: contact potential +1.79 eV and work of separation 2.88 J/m², with a bare work function of 4.81 eV for CuAl and Cu–Y nearest across (its joined cell's furthest atom, of Y, moved 0.67 Å)", "in the same DFT with CuAl ending in CuAl₂, Cu₂ at 1.3 Å, Al₂ at 2.7 Å, which ranks 0.58 J/m² behind: contact potential +0.94 eV and work of separation 2.48 J/m², with a bare work function of 3.96 eV for CuAl and Cu–Y nearest across (its joined cell's furthest atom, of Al, moved 1.53 Å; less sure, for a rearranged joined cell)"], "bonding": "shortest distance across 2.65 Å (Cu–Y, the film's atom first); contacts within 1.17 times their covalent radii and 0.7 Å of both atoms' shortest: Cu–Y 22.1 per nm² at 2.65–3.37 Å, Cu–Mg 2.8 per nm² at 2.95 Å, Al–Y 13.8 per nm² at 3.09–3.35 Å", "structure": {"cell_A": [[3.802, 7.605, 0.0], [-7.605, 3.802, 0.0], [0.0, 0.0, 44.8]], "symbols": "Mg Y Mg Y Mg Y Mg Y Mg Y Mg Y Mg Y Mg Y Mg Y Mg Y Mg Y Mg Y Mg Y Mg Y Mg Y Mg Y Mg Y Mg Y Mg Y Mg Y Al Cu Al Cu Cu Al Al Al Cu Cu Al Cu Al Cu Cu Al Al Al Cu Cu Al Cu Al Cu Cu Al Al Al Cu Cu Al Cu Al Cu Cu Al Al Al Cu Cu Al Cu Al Cu Cu Al Al Al Cu Cu Al Cu Al Cu Cu Al Al Al Cu Cu Al Cu Al Cu Cu Al Al Al Cu Cu Al Cu Al Cu Cu Al Al Al Cu Cu Al Cu Al Cu Cu Al Al Al Cu Cu", "substrate_atoms": 40, "positions_from_the_learned_potential_A": [[-1.9, 5.7, 7.24], [-3.8, 3.8, 9.19], [-1.9, 5.7, 11.1], [-3.8, 3.8, 12.97], [-1.9, 5.7, 14.87], [-3.75, 3.82, 16.73], [-1.68, 5.82, 18.61], [-3.64, 3.87, 20.04], [-1.9, 9.51, 7.24], [-3.8, 7.6, 9.19], [-1.9, 9.51, 11.1], [-3.8, 7.6, 12.97], [-1.9, 9.51, 14.87], [-3.87, 7.58, 16.75], [-1.93, 9.5, 18.53], [-3.98, 7.46, 20.13], [-5.7, 5.7, 7.24], [3.8, 7.6, 9.19], [-5.7, 5.7, 11.1], [0.0, 0.0, 12.97], [-5.7, 5.7, 14.87], [3.76, 7.54, 16.75], [-5.93, 5.6, 18.6], [-6.93, 3.73, 21.04], [1.9, 5.7, 7.24], [-0.0, 3.8, 9.19], [1.9, 5.7, 11.1], [0.0, 3.8, 12.97], [1.9, 5.7, 14.87], [0.0, 3.82, 16.88], [1.72, 6.05, 19.1], [-0.0, 3.84, 21.02], [-1.9, 1.9, 7.24], [-0.0, 7.6, 9.19], [-1.9, 1.9, 11.1], [0.0, 7.6, 12.97], [-1.9, 1.9, 14.87], [0.04, 7.68, 16.76], [-1.71, 1.59, 18.99], [-0.78, 7.77, 21.1], [0.2, 8.18, 37.56], [-0.5, 5.83, 37.53], [-3.72, 11.09, 37.4], [1.61, 6.53, 36.39], [-1.35, 1.32, 36.33], [-0.6, 5.8, 35.05], [0.69, 8.34, 34.81], [3.21, 7.06, 34.54], [-1.11, 7.74, 33.35], [1.06, 6.35, 33.3], [0.11, 1.81, 32.05], [3.17, 7.05, 32.02], [1.16, 8.49, 32.0], [-1.06, 7.75, 30.75], [1.12, 6.38, 30.66], [3.13, 7.02, 29.44], [-0.67, 5.77, 29.21], [0.6, 8.33, 28.98], [-1.19, 1.36, 27.76], [-6.61, 3.8, 27.67], [2.54, 6.84, 26.47], [0.55, 8.3, 26.45], [-0.17, 5.94, 26.38], [-1.15, 1.4, 25.21], [-6.6, 3.8, 25.09], [0.54, 8.36, 23.91], [2.93, 7.07, 23.66], [-0.57, 5.77, 23.47], [1.4, 6.3, 22.0], [-1.74, 1.29, 21.92], [1.47, 4.37, 37.56], [0.77, 2.03, 37.53], [-2.45, 7.29, 37.4], [-4.73, 6.53, 36.39], [-3.89, 8.92, 36.33], [0.67, 1.99, 35.05], [1.96, 4.54, 34.81], [-3.13, 7.06, 34.54], [0.16, 3.94, 33.35], [-5.28, 6.35, 33.3], [-2.43, 9.41, 32.05], [-3.17, 7.05, 32.02], [-5.18, 8.49, 32.0], [0.2, 3.95, 30.75], [-5.22, 6.38, 30.66], [-3.21, 7.02, 29.44], [0.6, 1.97, 29.21], [1.87, 4.52, 28.98], [-3.73, 8.97, 27.76], [-1.54, 7.6, 27.67], [-3.77, 6.84, 26.41], [1.82, 4.48, 26.41], [-6.51, 5.94, 26.38], [-3.72, 8.97, 25.14], [-1.5, 7.6, 25.07], [1.8, 4.31, 23.8], [-3.25, 7.02, 23.49], [0.45, 1.89, 23.42], [-5.18, 6.07, 22.12], [-4.07, 8.94, 22.33], [-4.87, 4.37, 37.56], [-1.77, 9.63, 37.53], [-1.18, 3.49, 37.4], [-3.46, 2.73, 36.39], [-2.62, 5.12, 36.33], [-1.87, 9.6, 35.05], [-4.38, 4.54, 34.81], [-1.86, 3.26, 34.54], [-6.18, 3.94, 33.35], [-4.01, 2.55, 33.3], [-1.16, 5.61, 32.05], [-1.9, 3.25, 32.02], [-3.91, 4.69, 32.0], [-6.13, 3.95, 30.75], [-3.95, 2.58, 30.66], [-1.94, 3.22, 29.44], [-1.94, 9.58, 29.21], [-4.47, 4.52, 28.98], [-2.46, 5.17, 27.76], [-0.28, 3.8, 27.67], [-2.52, 3.06, 26.42], [-4.51, 4.49, 26.41], [-1.46, 9.74, 26.37], [-2.39, 5.2, 25.12], [-0.22, 3.8, 25.09], [-4.51, 4.46, 23.86], [-1.94, 3.26, 23.5], [-2.02, 9.57, 23.49], [-3.88, 2.61, 22.34], [-2.62, 5.2, 22.13]], "relaxed_positions_A": [[-1.9, 5.7, 7.24], [-3.8, 3.8, 9.19], [-1.9, 5.7, 11.1], [-3.8, 3.8, 12.97], [-1.9, 5.7, 14.87], [-3.75, 3.84, 16.7], [-1.67, 5.84, 18.6], [-3.6, 3.87, 20.02], [-1.9, 9.51, 7.24], [-3.8, 7.6, 9.19], [-1.9, 9.51, 11.1], [-3.8, 7.6, 12.97], [-1.9, 9.51, 14.87], [-3.87, 7.57, 16.72], [-1.91, 9.49, 18.5], [-3.99, 7.44, 20.11], [-5.7, 5.7, 7.24], [3.8, 7.6, 9.19], [-5.7, 5.7, 11.1], [0.0, 0.0, 12.97], [-5.7, 5.7, 14.87], [3.76, 7.51, 16.71], [-5.93, 5.59, 18.58], [-6.87, 3.71, 21.02], [1.9, 5.7, 7.24], [-0.0, 3.8, 9.19], [1.9, 5.7, 11.1], [0.0, 3.8, 12.97], [1.9, 5.7, 14.87], [-0.0, 3.81, 16.85], [1.72, 6.07, 19.11], [0.01, 3.84, 21.01], [-1.9, 1.9, 7.24], [-0.0, 7.6, 9.19], [-1.9, 1.9, 11.1], [0.0, 7.6, 12.97], [-1.9, 1.9, 14.87], [0.04, 7.68, 16.7], [-1.69, 1.58, 18.98], [-0.79, 7.8, 21.08], [0.19, 8.17, 37.64], [-0.52, 5.82, 37.61], [-3.73, 11.09, 37.47], [1.59, 6.52, 36.47], [-1.37, 1.31, 36.4], [-0.62, 5.79, 35.13], [0.67, 8.33, 34.88], [3.19, 7.06, 34.62], [-1.12, 7.73, 33.43], [1.05, 6.34, 33.38], [0.09, 1.8, 32.13], [3.15, 7.04, 32.1], [1.14, 8.49, 32.07], [-1.08, 7.74, 30.82], [1.1, 6.37, 30.74], [3.11, 7.01, 29.52], [-0.69, 5.76, 29.29], [0.59, 8.32, 29.06], [-1.21, 1.36, 27.84], [-6.63, 3.79, 27.75], [2.57, 6.84, 26.49], [0.54, 8.3, 26.5], [-0.2, 5.93, 26.44], [-1.16, 1.4, 25.25], [-6.58, 3.81, 25.13], [0.56, 8.34, 23.89], [2.97, 7.07, 23.66], [-0.6, 5.78, 23.46], [1.39, 6.3, 22.03], [-1.71, 1.3, 21.91], [1.46, 4.37, 37.64], [0.75, 2.02, 37.61], [-2.46, 7.28, 37.47], [-4.74, 6.52, 36.47], [-3.9, 8.92, 36.4], [0.65, 1.98, 35.13], [1.94, 4.53, 34.88], [-3.15, 7.06, 34.62], [0.14, 3.93, 33.43], [-5.29, 6.34, 33.38], [-2.44, 9.4, 32.13], [-3.18, 7.04, 32.1], [-5.2, 8.49, 32.07], [0.19, 3.94, 30.82], [-5.23, 6.37, 30.74], [-3.23, 7.01, 29.52], [0.58, 1.96, 29.29], [1.86, 4.51, 29.06], [-3.74, 8.96, 27.84], [-1.56, 7.59, 27.75], [-3.75, 6.84, 26.46], [1.82, 4.47, 26.47], [-6.54, 5.93, 26.45], [-3.72, 8.96, 25.18], [-1.48, 7.61, 25.11], [1.8, 4.34, 23.8], [-3.24, 7.03, 23.52], [0.44, 1.88, 23.43], [-5.16, 6.14, 22.16], [-4.07, 8.92, 22.3], [-4.88, 4.37, 37.64], [-1.78, 9.62, 37.61], [-1.2, 3.48, 37.47], [-3.48, 2.72, 36.47], [-2.64, 5.11, 36.4], [-1.88, 9.59, 35.13], [-4.4, 4.53, 34.88], [-1.88, 3.25, 34.62], [-6.19, 3.93, 33.43], [-4.02, 2.54, 33.38], [-1.18, 5.6, 32.13], [-1.92, 3.24, 32.1], [-3.93, 4.68, 32.07], [-6.15, 3.94, 30.82], [-3.97, 2.57, 30.74], [-1.96, 3.21, 29.52], [-1.96, 9.57, 29.29], [-4.48, 4.51, 29.06], [-2.48, 5.16, 27.84], [-0.29, 3.79, 27.75], [-2.5, 3.06, 26.46], [-4.52, 4.49, 26.47], [-1.49, 9.73, 26.44], [-2.4, 5.2, 25.17], [-0.22, 3.8, 25.12], [-4.51, 4.47, 23.85], [-1.94, 3.26, 23.51], [-2.03, 9.57, 23.49], [-3.88, 2.63, 22.34], [-2.65, 5.2, 22.13]], "largest_force_eV_per_A": 0.024}, "run_times": ["structure search with the learned potential PET-MAD and D3 (130 atoms): 364 s on 16 vCPUs (AMD EPYC).", "r²SCAN+rVV10 relaxation of a slab in our DFT code, 7 runs (40 to 130 atoms): 95 to 884 s each on 16 vCPUs (Intel Xeon).", "r²SCAN+rVV10 single point of a slab in our DFT code, 7 runs (40 to 130 atoms): 37 to 377 s each on 16 vCPUs (Intel Xeon)."]}